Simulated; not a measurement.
{"formula": "BaYCuTe3", "space_group": "P2_1/m", "property": "orbital make-up of the electronic states", "method": {"name": "r²SCAN+rVV10, with Löwdin's projections of the states", "program": "our DFT code", "known_error": "In our tests on 61 crystals, our DFT code and VASP agreed within 0.05 eV on a centre and 1 point on a share nine times in ten, but another choice of orbitals often changes a share by 10 to 60% of itself, and typically moves a centre by 0.1 eV, or by 0.3 for an early metal's d and 0.7 for a metal's p."}, "notes": ["Our DFT code projects the states on free atoms' orbitals, made orthogonal by Löwdin's method, and our own script averages over energy, so counts and shares are approximate.", "A shell's centre is the mean energy of the middle 80% of its filled states, over all its element's atoms, and its marks are the means around their 10% and 90% points. Its count includes its share of the bonds, so a formally empty shell has one too.", "Energies are from the valence-band top, and states are counted down to −12 eV, or −17 for Ba 5p, Y 4d, Te 5s and Te 5p. A shell may have gaps between its marks, so its centre is a mean and needn't be a level. Weight in a distant band can pull a mark far out, and the centre too.", "The shares of the highest filled and the lowest empty state are means over any states that are degenerate with them. Those within 0.3 eV can differ, since a flatter band nearby can outweigh that state.", "The rest of the states lies in shells that aren't named, such as most elements' outer s, or in no orbital, as between the atoms. Most metals' empty p shells aren't projected on, so their neighbours' counts and shares take in part of that weight.", "The empty d shell of Ba is projected on for the shares, and not for the counts.", "The d shells of Ba and Y are wide enough to take in part of the neighbours' states, so their weight in the filled states can be too high.", "These states are calculated without spin–orbit coupling, which would split Ba 5p and Te 5p.", "The remaining notes are on the crystal's structure and ground state.", "r²SCAN+rVV10 puts Cu's and Ag's filled d levels too high, so such a compound's gap is typically 0.6 to 1.1 eV too narrow, and can close."], "values": {"filled_shells": {"Ba 5p": {"electrons_per_atom": 6.0, "centre_eV": -13.76, "lower_mark_eV": -14.0, "upper_mark_eV": -13.0}, "Y 4d": {"electrons_per_atom": 1.9, "centre_eV": null, "lower_mark_eV": null, "upper_mark_eV": -1.4}, "Cu 3d": {"electrons_per_atom": 9.9, "centre_eV": -2.17, "lower_mark_eV": -3.3, "upper_mark_eV": -1.0}, "Te 5s": {"electrons_per_atom": 1.8, "centre_eV": -11.04, "lower_mark_eV": -11.7, "upper_mark_eV": -9.8}, "Te 5p": {"electrons_per_atom": 4.9, "centre_eV": -2.67, "lower_mark_eV": -4.2, "upper_mark_eV": -1.0}}, "shares_within_0.3_eV_of_the_valence_band_top_percent": {"Te 5p": 57, "Cu 3d": 33, "Ba 5d": 4, "Y 4d": 4, "the rest": 2}, "shares_within_0.3_eV_of_the_conduction_band_bottom_percent": {"Y 4d": 55, "Ba 5d": 30, "Te 5p": 8, "Cu 3d": 1, "the rest": 6}, "shares_of_the_highest_filled_state_percent": {"Te 5p": 61, "Cu 3d": 31, "Ba 5d": 4, "Y 4d": 2, "the rest": 1}, "shares_of_the_lowest_empty_state_percent": {"Y 4d": 54, "Ba 5d": 29, "Te 5p": 8, "Cu 3d": 3, "the rest": 6}}, "structure": {"cell": {"a": 9.343, "b": 4.397, "c": 9.773, "beta": 105.12}, "sites": [["Ba", "2e", 0.1904, 0.25, 0.2472], ["Y", "2e", 0.6745, 0.25, 0.1575], ["Cu", "2e", 0.0754, 0.25, 0.5822], ["Te", "2e", 0.1053, 0.25, 0.864], ["Te", "2e", 0.552, 0.25, 0.8296], ["Te", "2e", 0.7845, 0.25, 0.4757]], "relaxed_in": "r²SCAN+rVV10", "starting_structure": "a calculated one from the Open Quantum Materials Database"}, "ground_state": {"method": "r²SCAN+rVV10", "program": "our DFT code", "energy_above_hull_meV_per_atom": 27, "magnetic_order": "none"}, "notes_on_the_results": {"notes": ["Part of Y 4d lies far down, among the s bands, which pull its lower mark down to −9.6 eV, and can pull its centre too, which comes out at −3.24 eV, so neither is given as a value.", "The highest energy at which Ba 5p holds most of the states is −13.55 eV, and the next band begins 1.60 eV above that.", "The remaining notes are on the crystal's structure and ground state.", "The crystal lies 27 meV per atom above another structure of this formula, a measured one (COD 1522271) in space group Cmcm."]}, "run_times": {"this_property": ["Our DFT code, r²SCAN+rVV10 single point with density of states, 2 runs (12 atoms, 84 k-points, 468-point k-mesh for the density of states): 42 to 53 s each on 16 vCPUs (AMD EPYC).", "Of these, the runs added for the analysis of the shells (methods run: r²SCAN+rVV10) used 14 vCPU-minutes.", "Of these, the runs added for the analysis of the band edges (methods run: r²SCAN+rVV10) used 11 vCPU-minutes.", "A calculation may also rest on runs that weren't added for it."]}}